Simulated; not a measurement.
{"formula": "NaAgSr2Cl6", "space_group": "R3", "property": "Bader charges", "method": {"name": "r²SCAN+rVV10, with Bader's analysis of the density", "program": "our DFT code", "known_error": "In our tests on over 100 crystals, our DFT code's and VASP's mean charges of an element differed by 0.01 e in the median, and by about 0.3 e at most, in perchlorates, where our DFT code's match a calculation with all the electrons."}, "notes": ["A Bader charge is not an oxidation state: in a salt it's usually smaller, and in an alloy it also counts how the atoms share the space.", "Our own script averages the atoms' charges, and gives any maximum of the density on a bond between two like atoms of a non-metal or metalloid to those atoms.", "The remaining notes are on the crystal's structure and ground state.", "r²SCAN+rVV10 puts Cu's and Ag's filled d levels too high, so such a compound's gap is typically 1 to 2 eV too narrow, and can close."], "structure": {"cell": {"a": 7.106, "c": 18.941}, "sites": [["Na", "3a", 0, 0, 0], ["Ag", "3a", 0, 0, 0.4985], ["Sr", "3a", 0, 0, 0.2018], ["Sr", "3a", 0, 0, 0.7005], ["Cl", "9b", 0.0238, 0.709, 0.5972], ["Cl", "9b", 0.0235, 0.3143, 0.0973]], "relaxed_in": "r²SCAN+rVV10", "starting_structure": "a calculated one from the Alexandria database"}, "values": {"mean_charges_e": {"Na": 0.88, "Ag": 0.62, "Sr": 1.64, "Cl": -0.8}, "mean_basin_volumes_Å3": {"Na": 8.9, "Ag": 20.0, "Sr": 19.2, "Cl": 34.2}}, "ground_state": {"method": "r²SCAN+rVV10", "program": "our DFT code", "energy_above_hull_meV_per_atom": 63, "magnetic_order": "none"}, "run_times": {"this_property": ["Our DFT code, r²SCAN+rVV10 single point with Bader charges (10 atoms, 162 k-points): 42 s on 4 vCPUs (Intel Xeon)."]}}